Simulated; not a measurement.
{"formula": "Ag6ZnF8", "space_group": "R-3", "property": "effective masses", "method": {"name": "r²SCAN without spin–orbit coupling or phonons, as the bare bands' conductivity masses, averaged over each edge's carriers at 300 K", "program": "The DFT code and BoltzTraP2 26.3.1"}, "notes": ["A carrier's mass is the harmonic mean over directions.", "The distance to the next band is the least at one k-point, among the states within 0.1 eV of the edge.", "Coordinates of k are in the reciprocal axes of the conventional cell.", "The remaining notes are on the crystal's structure and ground state.", "r²SCAN puts Cu's and Ag's filled d levels too high, so such a compound's gap is typically 1 to 2 eV too narrow, and can close."], "caution": "Some of these results are doubtful; see the notes after them.", "structure": {"cell": {"a": 7.089, "c": 14.156}, "sites": [["Ag", "18f", 0.0051, 0.4203, 0.0924], ["Zn", "3a", 0, 0, 0], ["F", "6c", 0, 0, 0.3476], ["F", "18f", 0.027, 0.2453, 0.9175]], "relaxed_in": "r²SCAN", "starting_structure": "a calculated one from the Alexandria database"}, "values": {"electron_mass_mₑ": 0.49, "electron_masses_by_direction_mₑ": {"in the ab plane": 0.48, "along c": 0.53}, "electron_density_of_states_mass_mₑ": 0.49, "effective_density_of_conduction_states_at_300_K_per_cm3": 8.6e+18, "conduction_bottom_at": "Γ", "distance_to_the_next_conduction_band_eV": 4.47, "hole_mass_mₑ": 11, "hole_masses_by_direction_mₑ": {"in the ab plane": 11, "along c": 11}, "hole_density_of_states_mass_mₑ": 21, "effective_density_of_valence_states_at_300_K_per_cm3": 2.3e+21, "valence_top_at": "near k = (0.04, 0.08, 0.63)", "distance_to_the_next_valence_band_eV": 0.0}, "ground_state": {"method": "r²SCAN", "program": "dft", "energy_above_hull_meV_per_atom": 16, "magnetic_order": "none"}, "notes_on_the_results": {"notes": ["The gap of these bands, 0.89 eV, is well under HSE06's with spin–orbit coupling, 2.13, so their edges may be other states than the real ones, or have other shapes."], "on_the_method": {"known_error": "We have no test on bands as narrow as its holes', whose masses depend strongly on the functional, and whose real carriers often hop as small polarons."}}, "run_times": {"this_property": ["r²SCAN single point with band energies, 5 runs (15 atoms, 5×5×5 k-mesh): from 6 s (bands at 60 k-points) to 19 s (bands at 298 k-points) on 16 vCPUs (AMD EPYC), summing to 64 s.", "r²SCAN single point with band energies (15 atoms, 5×5×5 k-mesh, bands at 1 k-point): 11 s on 4 vCPUs (AMD EPYC).", "BoltzTraP2, band interpolation and Boltzmann transport (15 atoms, 10 bands, 428 irreducible k-points): 8 s on 4 vCPUs (AMD EPYC).", "Together these used 18 vCPU-minutes."]}}